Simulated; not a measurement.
{"material": "Rh on Ga₂AsP(110)", "family": "semiconductors under one contact", "design": {"semiconductor": "Ga2AsP", "face": "(110)", "contact": "Rh"}, "name": "Rh on Ga₂AsP(110)", "semiconductor": "Ga2AsP", "semiconductor_face": "(110)", "contact": "Rh", "contact_structure": "fcc", "contact_space_group": "Fm-3m", "spin": "none, so any magnetic order is left out", "terminating_element": null, "segregated_element": null, "method": "Periodic cells of alternating semiconductor and contact, each with two interfaces and its own orientation of the contact, which takes the strain. The learned potential PET-MAD chose each cell's endings and arrangement. Our DFT code then relaxed all but the semiconductor's middle in r²SCAN (PAW, 480 eV). A barrier joins r²SCAN's Fermi level to the bulk's HSE06 band edges through the electrostatic potential in that middle, with spin–orbit coupling in the valence edge. It and the interface energy are means of the cell's two interfaces. The interface energy is against the bulk semiconductor and the strained contact, whose strain energy is the learned potential's, at the chemical potentials given, which are in the middle of any range that is left free, and against the pure element for any added atoms. That with no reservoir has each cell at the potentials that favour it least, of those that the two crystals allow with the difference between the two mixed elements held as given. A relaxation has settled once its forces are under 0.12 eV/Å and the next step promises under 0.03 eV, or once they are under 0.35 eV/Å and two steps have gained under 0.03 eV.", "check_against_measurements": {"summary": "The calculated electron barriers were compared with 84 published values, for cleanly laid metals and a few silicides on 16 semiconductors, and their difference between two semiconductors under one contact was 0.42 eV off (root mean square), or 0.38 eV without two partly finished cases. Diamond, SiC, GaN and ZnO were then set aside, as their barriers had been 0.6 to 1.2 eV off in separate checks of changing the contact, and on the other eleven it was 0.30 eV off, against 0.58 eV for predicting none, with barriers that were 0.16 eV too low on average, and nearly 0.4 eV on ZnS, ZnTe and CdTe. The difference between two contacts on one III–V crystal was worse than predicting none, and so was that between two nitrides or other such compounds on Si or Ge. On Ge, counting a later comparison, six of the seven contacts that were calculated under 0.35 eV measure 0.49 to 0.60. The ordered alloys, InAs, GaSb, AlSb, AlP, BP, BAs, BeTe, CdSe, the polar faces of CdS, compound contacts on any of these but Si and Ge, hole barriers, interface energies and the effect of changing the face are unchecked.", "properties": {"electron barrier": {"bar": "missed, with an error in a change of 0.42 eV, against a bar of 0.40 and 1.50 for predicting no change, once two partly finished cases are counted", "least_change_taken_as_resolved": "0.45 eV"}}, "failed": {"a barrier's change between two contacts on one III–V crystal": "an error in a change of 0.22 eV, against a bar of 0.40 and 0.17 for predicting no change", "a barrier's change between two nitrides or other such compounds on Si or Ge": "an error in a change of 0.36 eV, against a bar of 0.40 and 0.26 for predicting no change"}}, "notes": ["arsenic's chemical potential is against its layers as r²SCAN relaxed them, which lie much further apart than in grey arsenic", "every interface is clean and at 0 K; the search lets the outer 3 to 4 Å of each crystal mix, which for a reactive metal can take up most or all of the contact, as that may be only 11 Å thick", "the search is short and can miss the lowest arrangement, and the barriers have no image lowering or band bending", "the k-mesh is shifted to leave out the zone's centre, so states at a band's very edge aren't sampled; a negative barrier means that the Fermi level lies in the band, and its size is rough", "VASP supplied the band edges' small steps from the k-mesh to the true extrema, and the spin–orbit shift", "the two mixed elements' chemical potentials differ as the energies of formation of GaAs and GaP do, or as nearly as the contact allows", "Ga₂AsP is an ordered crystal, which stands for the alloy with equal parts"], "caution": "Some of these results are doubtful; see the notes after them.", "electron_barrier_eV": 1.08, "hole_barrier_eV": 0.73, "hse06_band_gap_eV": 1.81, "interface_energy_J_per_m2": -0.9, "interface_energy_with_no_reservoir_J_per_m2": -0.84, "values_are": "means over the cells", "cells_without_a_result": 0, "barrier_standard_error_eV": 0.07, "barrier_standard_error_is": "from the 0.14 eV by which such a contact's cells usually scatter", "chemical_potentials_against_the_elements_eV": {"Ga": -0.44, "As": -0.44, "P": -0.59, "Rh": 0.0}, "cells": [{"contact_face": "(110)", "contact_strains_percent": [3.5, 3.4], "area_angstrom2": 65.6, "formula": "As21Ga45P26Rh58", "electron_barrier_eV": 1.12, "hole_barrier_eV": 0.69, "interface_energy_J_per_m2": -0.91, "k_mesh": [4, 4, 1], "largest_force_eV_per_angstrom": 0.117, "relaxation_settled": true, "thickest_mixed_layer_angstrom": 4.3, "contact_atoms": 58, "contact_atoms_over_3.6_angstrom_from_the_semiconductors": 19, "structure_from_the_learned_potential": {"lattice_angstrom": [[3.93, 5.561, 0.0], [-7.861, 5.561, 0.0], [-3.958, 0.612, 41.266]], "species": ["Rh", "Rh", "Rh", "Rh", "Rh", "Rh", "Ga", "Rh", "Rh", "Rh", "Rh", "Rh", "P", "P", "Ga", "Ga", "P", "P", "Rh", "Rh", "Rh", "Rh", "Rh", "Rh", "Ga", "Ga", "Ga", "As", "As", "As", "P", "P", "P", "Ga", "Ga", "Ga", "Ga", "Ga", "Ga", "As", "As", "As", "Ga", "P", "Ga", "P", "Ga", "P", "As", "Ga", "As", "Ga", "As", "Ga", "Ga", "P", "Ga", "P", "Ga", "P", "As", "Ga", "As", "Ga", "As", "Ga", "Ga", "P", "Ga", "P", "Ga", "P", "As", "Ga", "As", "Ga", "As", "Ga", "Ga", "P", "Ga", "P", "Ga", "P", "As", "As", "As", "Ga", "Ga", "Ga", "Ga", "P", "Ga", "Ga", "P", "P", "As", "As", "Ga", "As", "Rh", "Rh", "Ga", "Ga", "Rh", "P", "Rh", "Rh", "Rh", "Ga", "Rh", "Ga", "Rh", "P", "P", "Rh", "Rh", "Rh", "Ga", "P", "Rh", "Rh", "Rh", "Rh", "Rh", "Rh", "Rh", "Rh", "Rh", "Rh", "Rh", "Rh", "Rh", "Rh", "Rh", "Rh", "Rh", "Rh", "Rh", "Rh", "Rh", "Rh", "Rh", "Rh", "Rh", "Rh", "Rh", "Rh", "Rh", "Rh"], "cartesian_positions_angstrom": [[-0.945, 8.202, -17.496], [0.419, 4.597, -17.529], [-2.168, 3.623, -17.528], [2.926, 5.52, -17.508], [-6.176, 6.499, -17.363], [-3.504, 7.309, -17.281], [-5.348, 8.762, -16.285], [-1.48, 5.862, -16.043], [1.13, 6.946, -15.916], [-3.11, 10.088, -15.852], [-4.105, 4.546, -15.907], [-0.144, 2.59, -15.79], [3.094, 5.972, -15.305], [-2.09, 3.716, -15.176], [-2.07, 8.073, -15.071], [-5.245, 6.362, -14.907], [-0.273, 6.324, -14.153], [1.186, 3.15, -14.031], [-4.386, 8.477, -13.732], [-3.47, 2.82, -13.572], [0.239, 1.115, -13.465], [1.62, 5.277, -13.482], [-2.294, 5.443, -13.435], [-5.845, 4.383, -13.209], [-2.336, 7.659, -12.198], [-5.464, 6.86, -12.157], [-1.504, 2.25, -12.101], [-4.016, 10.286, -12.052], [-0.424, 4.568, -12.014], [-3.875, 4.469, -11.844], [-2.025, 7.064, -9.849], [1.984, 7.0, -9.85], [-5.863, 6.844, -9.8], [-0.044, 5.754, -9.895], [-3.964, 11.16, -9.726], [-3.861, 5.58, -9.622], [-5.915, 8.31, -7.899], [-1.913, 2.728, -7.865], [-1.979, 8.312, -7.847], [0.003, 4.217, -7.955], [-3.947, 9.707, -7.819], [-3.901, 4.103, -7.757], [-3.933, 5.625, -5.868], [-1.96, 6.942, -5.899], [-0.004, 0.053, -5.878], [-5.907, 6.959, -5.917], [0.012, 5.591, -5.923], [1.976, 6.95, -5.896], [-3.93, 4.171, -3.931], [-1.965, 8.293, -3.931], [-3.93, 9.732, -3.931], [-5.896, 8.293, -3.931], [0.0, 4.171, -3.931], [-1.965, 2.732, -3.931], [-3.93, 5.61, -1.965], [-1.965, 6.951, -1.965], [0.0, 0.049, -1.965], [-5.896, 6.951, -1.965], [0.0, 5.61, -1.965], [1.965, 6.951, -1.965], [-3.93, 4.171, 0.0], [-1.965, 8.293, 0.0], [-3.93, 9.732, 0.0], [-5.896, 8.293, 0.0], [0.0, 4.171, 0.0], [-1.965, 2.732, 0.0], [-3.93, 5.61, 1.965], [-1.965, 6.951, 1.965], [0.0, 0.049, 1.965], [-5.896, 6.951, 1.965], [0.0, 5.61, 1.965], [1.965, 6.951, 1.965], [-3.93, 4.171, 3.931], [-1.965, 8.293, 3.931], [-3.93, 9.732, 3.931], [-5.896, 8.293, 3.931], [0.0, 4.171, 3.931], [-1.965, 2.732, 3.931], [-3.934, 5.625, 5.883], [-1.956, 6.945, 5.867], [-0.021, 0.049, 5.887], [-5.907, 6.949, 5.941], [0.014, 5.597, 5.889], [1.955, 6.965, 5.922], [0.01, 4.104, 7.833], [-3.977, 9.706, 7.829], [-3.92, 4.202, 7.847], [-1.956, 8.382, 7.748], [-1.994, 2.715, 7.932], [-5.902, 8.201, 8.006], [0.044, 5.637, 9.69], [-1.937, 6.956, 9.609], [-3.957, 11.196, 9.733], [-3.944, 5.632, 9.798], [1.94, 7.001, 9.958], [-5.925, 6.929, 10.097], [-0.046, 3.886, 11.513], [-4.449, 9.678, 11.622], [-2.195, 7.648, 11.775], [-3.225, 4.561, 11.857], [-1.969, 2.434, 12.063], [-6.102, 8.037, 12.182], [0.15, 6.541, 13.103], [-5.168, 4.654, 13.196], [2.423, 5.422, 13.346], [-0.168, 1.698, 13.309], [-3.278, 8.895, 13.502], [-2.279, 6.074, 13.653], [-0.197, 4.077, 13.881], [-4.506, 7.033, 14.547], [-6.727, 5.929, 14.623], [-1.375, 8.11, 15.055], [-1.749, 2.038, 15.058], [-2.194, 4.305, 15.212], [1.493, 5.425, 15.446], [-4.328, 4.79, 15.612], [-5.036, 9.131, 15.707], [-0.669, 5.944, 15.913], [0.489, 2.498, 16.129], [-2.929, 9.872, 16.339], [-2.922, 7.596, 17.067], [3.477, 5.895, 17.099], [-5.541, 6.692, 17.172], [-1.555, 3.694, 17.313], [-0.159, 8.324, 17.316], [1.004, 4.652, 17.492], [-4.874, 8.882, 18.6], [-0.97, 6.126, 18.561], [0.354, 2.363, 18.74], [-2.158, 9.881, 18.465], [-3.526, 5.201, 18.51], [1.657, 7.055, 18.701], [-5.488, 6.559, 19.816], [-1.609, 3.827, 19.892], [3.634, 5.635, 19.905], [-2.896, 7.504, 19.834], [-0.322, 8.433, 19.901], [1.049, 4.717, 20.045], [-2.264, 9.822, 21.136], [1.71, 7.026, 21.286], [-4.856, 8.902, 21.186], [-3.556, 5.193, 21.153], [-0.92, 6.147, 21.158], [0.4, 2.386, 21.338], [-2.925, 7.517, 22.484], [1.014, 4.731, 22.668], [-5.507, 6.554, 22.511], [-0.252, 8.471, 22.525], [-1.588, 3.791, 22.494], [3.647, 5.628, 22.623]]}, "structure_relaxed_in_r2scan": {"lattice_angstrom": [[3.93, 5.561, 0.0], [-7.861, 5.561, 0.0], [-3.942, 0.609, 41.24]], "species": ["Rh", "Rh", "Rh", "Rh", "Rh", "Rh", "Ga", "Rh", "Rh", "Rh", "Rh", "Rh", "P", "P", "Ga", "Ga", "P", "P", "Rh", "Rh", "Rh", "Rh", "Rh", "Rh", "Ga", "Ga", "Ga", "As", "As", "As", "P", "P", "P", "Ga", "Ga", "Ga", "Ga", "Ga", "Ga", "As", "As", "As", "Ga", "P", "Ga", "P", "Ga", "P", "As", "Ga", "As", "Ga", "As", "Ga", "Ga", "P", "Ga", "P", "Ga", "P", "As", "Ga", "As", "Ga", "As", "Ga", "Ga", "P", "Ga", "P", "Ga", "P", "As", "Ga", "As", "Ga", "As", "Ga", "Ga", "P", "Ga", "P", "Ga", "P", "As", "As", "As", "Ga", "Ga", "Ga", "Ga", "P", "Ga", "Ga", "P", "P", "As", "As", "Ga", "As", "Rh", "Rh", "Ga", "Ga", "Rh", "P", "Rh", "Rh", "Rh", "Ga", "Rh", "Ga", "Rh", "P", "P", "Rh", "Rh", "Rh", "Ga", "P", "Rh", "Rh", "Rh", "Rh", "Rh", "Rh", "Rh", "Rh", "Rh", "Rh", "Rh", "Rh", "Rh", "Rh", "Rh", "Rh", "Rh", "Rh", "Rh", "Rh", "Rh", "Rh", "Rh", "Rh", "Rh", "Rh", "Rh", "Rh", "Rh", "Rh"], "cartesian_positions_angstrom": [[-0.92, 8.215, -17.473], [0.378, 4.586, -17.505], [-2.225, 3.603, -17.498], [2.937, 5.538, -17.507], [-6.209, 6.501, -17.376], [-3.556, 7.362, -17.283], [-5.416, 8.82, -16.302], [-1.566, 5.881, -16.063], [1.087, 6.907, -15.941], [-3.107, 10.109, -15.866], [-4.104, 4.571, -15.877], [-0.122, 2.57, -15.79], [3.068, 5.982, -15.309], [-2.062, 3.719, -15.183], [-2.036, 8.114, -15.072], [-5.26, 6.406, -14.93], [-0.329, 6.34, -14.192], [1.155, 3.143, -13.996], [-4.416, 8.532, -13.74], [-3.46, 2.795, -13.592], [0.209, 1.092, -13.453], [1.546, 5.32, -13.473], [-2.283, 5.375, -13.413], [-5.837, 4.402, -13.228], [-2.334, 7.636, -12.237], [-5.44, 6.872, -12.192], [-1.503, 2.232, -12.069], [-4.0, 10.266, -12.032], [-0.419, 4.555, -11.984], [-3.888, 4.415, -11.838], [-2.013, 7.061, -9.846], [2.014, 6.993, -9.828], [-5.834, 6.846, -9.812], [-0.029, 5.761, -9.875], [-3.927, 11.16, -9.729], [-3.838, 5.567, -9.629], [-5.893, 8.304, -7.907], [-1.903, 2.728, -7.852], [-1.967, 8.301, -7.843], [0.02, 4.216, -7.944], [-3.928, 9.709, -7.818], [-3.891, 4.103, -7.755], [-3.927, 5.626, -5.87], [-1.951, 6.944, -5.894], [0.003, 0.054, -5.88], [-5.899, 6.965, -5.919], [0.018, 5.594, -5.92], [1.982, 6.952, -5.89], [-3.93, 4.171, -3.931], [-1.965, 8.293, -3.931], [-3.93, 9.732, -3.931], [-5.896, 8.293, -3.931], [0.0, 4.171, -3.931], [-1.965, 2.732, -3.931], [-3.93, 5.61, -1.965], [-1.965, 6.951, -1.965], [0.0, 0.049, -1.965], [-5.896, 6.951, -1.965], [0.0, 5.61, -1.965], [1.965, 6.951, -1.965], [-3.93, 4.171, 0.0], [-1.965, 8.293, 0.0], [-3.93, 9.732, 0.0], [-5.896, 8.293, 0.0], [0.0, 4.171, 0.0], [-1.965, 2.732, 0.0], [-3.93, 5.61, 1.965], [-1.965, 6.951, 1.965], [0.0, 0.049, 1.965], [-5.896, 6.951, 1.965], [0.0, 5.61, 1.965], [1.965, 6.951, 1.965], [-3.93, 4.171, 3.931], [-1.965, 8.293, 3.931], [-3.93, 9.732, 3.931], [-5.896, 8.293, 3.931], [0.0, 4.171, 3.931], [-1.965, 2.732, 3.931], [-3.928, 5.633, 5.878], [-1.948, 6.954, 5.87], [-0.016, 0.055, 5.885], [-5.9, 6.953, 5.935], [0.017, 5.599, 5.895], [1.959, 6.968, 5.919], [0.021, 4.123, 7.844], [-3.961, 9.718, 7.828], [-3.906, 4.213, 7.835], [-1.944, 8.387, 7.75], [-1.978, 2.723, 7.925], [-5.896, 8.208, 7.996], [0.054, 5.654, 9.722], [-1.926, 6.98, 9.621], [-3.941, 11.212, 9.732], [-3.912, 5.641, 9.8], [1.967, 7.007, 9.936], [-5.909, 6.936, 10.079], [-0.038, 3.886, 11.536], [-4.487, 9.706, 11.62], [-2.126, 7.686, 11.804], [-3.261, 4.524, 11.851], [-1.94, 2.421, 12.067], [-6.083, 8.025, 12.171], [0.192, 6.501, 13.068], [-5.198, 4.658, 13.183], [2.507, 5.432, 13.416], [-0.161, 1.741, 13.356], [-3.319, 8.892, 13.493], [-2.256, 6.065, 13.63], [-0.174, 4.091, 13.934], [-4.455, 7.023, 14.624], [-6.708, 5.935, 14.626], [-1.358, 8.089, 14.994], [-1.802, 2.035, 15.067], [-2.232, 4.302, 15.196], [1.421, 5.443, 15.436], [-4.38, 4.761, 15.631], [-5.07, 9.149, 15.694], [-0.74, 5.953, 15.952], [0.479, 2.497, 16.131], [-2.931, 9.869, 16.331], [-2.938, 7.614, 17.036], [3.47, 5.888, 17.091], [-5.561, 6.687, 17.199], [-1.572, 3.685, 17.31], [-0.175, 8.301, 17.312], [1.002, 4.671, 17.485], [-4.868, 8.897, 18.581], [-0.964, 6.118, 18.577], [0.355, 2.364, 18.707], [-2.187, 9.881, 18.46], [-3.541, 5.18, 18.482], [1.654, 7.029, 18.678], [-5.503, 6.556, 19.828], [-1.587, 3.802, 19.886], [3.634, 5.632, 19.895], [-2.908, 7.492, 19.81], [-0.325, 8.422, 19.87], [1.034, 4.706, 20.026], [-2.243, 9.827, 21.135], [1.726, 7.017, 21.267], [-4.874, 8.87, 21.177], [-3.56, 5.187, 21.151], [-0.948, 6.133, 21.15], [0.386, 2.386, 21.32], [-2.916, 7.517, 22.461], [1.019, 4.746, 22.652], [-5.513, 6.55, 22.517], [-0.265, 8.458, 22.487], [-1.589, 3.792, 22.477], [3.667, 5.608, 22.598]]}}, {"contact_face": "(111)", "contact_strains_percent": [0.8, -5.4], "area_angstrom2": 65.6, "formula": "As21Ga45P24Rh67", "electron_barrier_eV": 1.09, "hole_barrier_eV": 0.72, "interface_energy_J_per_m2": -1.06, "rough_electron_barriers_at_the_semiconductors_upper_and_lower_faces_from_the_field_in_its_middle_eV": [1.22, 0.95], "k_mesh": [4, 4, 1], "largest_force_eV_per_angstrom": 0.108, "relaxation_settled": true, "thickest_mixed_layer_angstrom": 6.7, "contact_atoms": 67, "contact_atoms_over_3.6_angstrom_from_the_semiconductors": 16, "structure_from_the_learned_potential": {"lattice_angstrom": [[3.93, 5.561, 0.0], [-7.861, 5.561, 0.0], [3.204, 0.72, 41.788]], "species": ["P", "Rh", "Rh", "P", "Rh", "Rh", "Rh", "Rh", "Rh", "Rh", "Ga", "Rh", "Ga", "Rh", "P", "Ga", "Rh", "Rh", "Rh", "Rh", "Rh", "Ga", "Ga", "Rh", "Rh", "Ga", "Ga", "Rh", "As", "As", "Rh", "Rh", "Rh", "As", "P", "P", "P", "Ga", "Ga", "Ga", "Ga", "Ga", "Ga", "As", "As", "As", "Ga", "P", "Ga", "P", "Ga", "P", "As", "Ga", "As", "Ga", "As", "Ga", "Ga", "P", "Ga", "P", "Ga", "P", "As", "Ga", "As", "Ga", "As", "Ga", "Ga", "P", "Ga", "P", "Ga", "P", "As", "Ga", "As", "Ga", "As", "Ga", "Ga", "P", "Ga", "P", "Ga", "P", "As", "As", "As", "Ga", "Ga", "Ga", "Ga", "Ga", "Ga", "P", "P", "P", "Rh", "Rh", "Rh", "As", "As", "Rh", "Rh", "Ga", "Ga", "Rh", "As", "Ga", "Rh", "Rh", "Rh", "Ga", "Rh", "Rh", "Rh", "Rh", "Ga", "P", "P", "P", "Rh", "Rh", "Rh", "Rh", "Rh", "Rh", "Rh", "Rh", "Rh", "Rh", "Rh", "Rh", "Rh", "Rh", "Rh", "Rh", "Rh", "Rh", "Rh", "Rh", "Rh", "Rh", "Rh", "Rh", "Rh", "Rh", "Rh", "Rh", "Rh", "Rh", "Rh", "Rh", "Rh"], "cartesian_positions_angstrom": [[-0.102, 7.176, -17.832], [1.97, 6.044, -17.672], [-3.176, 10.79, -17.927], [1.128, 4.081, -16.872], [-4.52, 3.892, -17.857], [-2.88, 8.234, -17.23], [-1.601, 5.643, -17.061], [-0.782, 3.082, -17.594], [-5.881, 7.647, -17.412], [-3.169, 2.449, -15.878], [-4.007, 6.153, -16.735], [-4.62, 9.694, -15.91], [-0.418, 1.156, -15.878], [0.711, 5.489, -15.128], [-1.338, 9.071, -15.665], [-1.216, 3.878, -15.184], [-1.847, 7.042, -14.807], [-6.056, 5.608, -15.43], [1.205, 2.759, -14.68], [-3.449, 4.896, -14.697], [-1.348, 1.766, -13.619], [-4.314, 7.521, -14.313], [2.538, 4.733, -13.585], [-1.575, 9.309, -13.307], [-1.227, 4.803, -12.896], [0.984, 0.772, -13.193], [-0.13, 7.191, -13.012], [-2.626, 7.116, -12.08], [-3.579, 4.847, -12.298], [-3.452, 9.291, -11.668], [-5.692, 8.33, -11.879], [-5.746, 5.429, -11.222], [1.296, 5.748, -11.68], [-0.257, 2.976, -11.776], [-1.594, 1.573, -10.209], [-1.956, 6.985, -9.83], [-5.741, 7.284, -9.815], [-7.687, 5.749, -9.67], [-3.885, 5.823, -9.527], [-0.197, 5.499, -9.891], [-1.991, 8.325, -7.878], [-1.944, 2.647, -8.01], [-5.916, 8.368, -7.742], [-3.935, 9.781, -7.817], [-3.899, 4.095, -7.85], [-0.044, 4.169, -7.868], [-3.892, 5.583, -5.899], [-1.964, 6.964, -5.91], [-0.001, 0.074, -5.861], [-5.87, 6.934, -5.872], [-0.022, 5.615, -5.891], [1.954, 6.945, -5.948], [-3.93, 4.171, -3.931], [-1.965, 8.293, -3.931], [-3.93, 9.732, -3.931], [-5.896, 8.293, -3.931], [0.0, 4.171, -3.931], [-1.965, 2.732, -3.931], [-3.93, 5.61, -1.965], [-1.965, 6.951, -1.965], [0.0, 0.049, -1.965], [-5.896, 6.951, -1.965], [0.0, 5.61, -1.965], [1.965, 6.951, -1.965], [-3.93, 4.171, 0.0], [-1.965, 8.293, 0.0], [-3.93, 9.732, 0.0], [-5.896, 8.293, 0.0], [0.0, 4.171, 0.0], [-1.965, 2.732, 0.0], [-3.93, 5.61, 1.965], [-1.965, 6.951, 1.965], [0.0, 0.049, 1.965], [-5.896, 6.951, 1.965], [0.0, 5.61, 1.965], [1.965, 6.951, 1.965], [-3.93, 4.171, 3.931], [-1.965, 8.293, 3.931], [-3.93, 9.732, 3.931], [-5.896, 8.293, 3.931], [0.0, 4.171, 3.931], [-1.965, 2.732, 3.931], [-3.963, 5.588, 5.927], [-1.985, 6.891, 5.837], [-0.018, 0.049, 5.897], [-5.906, 6.951, 5.921], [0.011, 5.582, 5.909], [1.945, 6.963, 5.894], [0.043, 4.126, 7.878], [-3.979, 4.21, 7.941], [-3.939, 9.742, 7.862], [-2.01, 2.802, 7.818], [-1.974, 8.309, 7.713], [-5.848, 8.225, 7.958], [-0.017, 0.251, 9.684], [0.075, 5.717, 9.673], [-4.414, 5.027, 10.283], [-5.906, 6.994, 10.026], [1.93, 7.187, 9.92], [-1.736, 7.202, 9.767], [-2.165, 5.598, 11.27], [-1.491, 8.517, 11.574], [2.136, 5.457, 11.504], [-0.092, 4.212, 11.854], [-3.762, 9.544, 11.778], [-5.916, 8.238, 12.015], [-2.059, 2.737, 11.928], [-3.866, 6.91, 12.512], [-0.183, 1.389, 12.858], [-5.999, 5.371, 12.9], [0.03, 7.267, 13.206], [-3.66, 4.34, 13.024], [-1.292, 5.285, 13.867], [-4.694, 10.056, 14.019], [-2.372, 8.216, 14.152], [0.758, 4.112, 14.553], [-6.472, 7.269, 14.823], [-3.902, 5.922, 14.907], [-1.291, 2.536, 14.924], [-3.834, 3.022, 15.344], [-6.042, 4.815, 15.386], [-4.383, 8.135, 15.277], [-1.294, 6.794, 15.654], [3.248, 6.117, 15.768], [2.322, 4.044, 16.639], [-0.212, 5.02, 16.712], [-2.864, 8.519, 16.948], [-7.288, 5.442, 17.659], [-2.279, 3.434, 17.42], [-4.726, 4.459, 17.638], [1.98, 6.421, 17.771], [-2.657, 5.963, 17.242], [0.161, 2.455, 17.257], [-5.106, 6.981, 17.255], [-0.442, 7.434, 17.884], [-1.075, 2.601, 19.649], [-1.382, 5.166, 19.279], [-3.964, 6.222, 19.536], [-6.44, 7.216, 19.502], [0.716, 6.595, 20.189], [-1.735, 7.606, 20.146], [-4.236, 8.772, 19.112], [1.094, 4.23, 19.037], [-3.557, 3.617, 19.833], [-6.096, 4.594, 19.969], [3.222, 5.566, 20.074], [-0.209, 4.392, 21.482], [-0.607, 6.796, 22.551], [-3.364, 7.82, 21.997], [-5.625, 8.927, 21.404], [-2.399, 2.776, 22.13], [-0.947, 9.362, 22.209], [-3.524, 10.325, 22.477], [1.857, 5.709, 22.327], [-2.676, 5.344, 21.643], [-5.411, 6.32, 21.791], [0.078, 1.82, 21.859]]}, "structure_relaxed_in_r2scan": {"lattice_angstrom": [[3.93, 5.561, 0.0], [-7.861, 5.561, 0.0], [3.251, 0.802, 41.795]], "species": ["P", "Rh", "Rh", "P", "Rh", "Rh", "Rh", "Rh", "Rh", "Rh", "Ga", "Rh", "Ga", "Rh", "P", "Ga", "Rh", "Rh", "Rh", "Rh", "Rh", "Ga", "Ga", "Rh", "Rh", "Ga", "Ga", "Rh", "As", "As", "Rh", "Rh", "Rh", "As", "P", "P", "P", "Ga", "Ga", "Ga", "Ga", "Ga", "Ga", "As", "As", "As", "Ga", "P", "Ga", "P", "Ga", "P", "As", "Ga", "As", "Ga", "As", "Ga", "Ga", "P", "Ga", "P", "Ga", "P", "As", "Ga", "As", "Ga", "As", "Ga", "Ga", "P", "Ga", "P", "Ga", "P", "As", "Ga", "As", "Ga", "As", "Ga", "Ga", "P", "Ga", "P", "Ga", "P", "As", "As", "As", "Ga", "Ga", "Ga", "Ga", "Ga", "Ga", "P", "P", "P", "Rh", "Rh", "Rh", "As", "As", "Rh", "Rh", "Ga", "Ga", "Rh", "As", "Ga", "Rh", "Rh", "Rh", "Ga", "Rh", "Rh", "Rh", "Rh", "Ga", "P", "P", "P", "Rh", "Rh", "Rh", "Rh", "Rh", "Rh", "Rh", "Rh", "Rh", "Rh", "Rh", "Rh", "Rh", "Rh", "Rh", "Rh", "Rh", "Rh", "Rh", "Rh", "Rh", "Rh", "Rh", "Rh", "Rh", "Rh", "Rh", "Rh", "Rh", "Rh", "Rh", "Rh", "Rh"], "cartesian_positions_angstrom": [[-0.122, 7.141, -17.886], [1.957, 6.051, -17.658], [-3.168, 10.73, -17.916], [1.076, 4.073, -16.868], [-4.637, 3.823, -17.941], [-2.891, 8.171, -17.054], [-1.568, 5.624, -17.001], [-0.852, 3.087, -17.592], [-5.941, 7.596, -17.378], [-3.128, 2.496, -15.948], [-4.036, 5.999, -16.884], [-4.652, 9.751, -15.96], [-0.322, 1.18, -15.939], [0.71, 5.544, -15.157], [-1.252, 9.104, -15.629], [-1.152, 3.87, -15.115], [-1.728, 7.062, -14.745], [-6.033, 5.61, -15.356], [1.256, 2.795, -14.638], [-3.349, 4.932, -14.714], [-1.346, 1.768, -13.642], [-4.225, 7.494, -14.685], [2.554, 4.763, -13.65], [-1.441, 9.317, -13.275], [-1.165, 4.806, -12.789], [1.081, 0.87, -13.123], [0.012, 7.176, -12.958], [-2.414, 7.133, -12.011], [-3.545, 4.995, -12.327], [-3.489, 9.223, -11.837], [-5.881, 8.504, -11.749], [-5.807, 5.334, -11.166], [1.45, 5.73, -11.621], [-0.423, 2.879, -11.674], [-1.646, 1.577, -10.088], [-1.927, 6.997, -9.766], [-5.795, 7.27, -9.845], [-7.729, 5.697, -9.682], [-3.903, 5.899, -9.549], [-0.283, 5.396, -10.061], [-1.986, 8.341, -7.84], [-1.942, 2.698, -7.926], [-5.958, 8.33, -7.747], [-3.967, 9.743, -7.81], [-3.922, 4.145, -7.873], [-0.036, 4.197, -7.902], [-3.913, 5.593, -5.9], [-1.973, 6.968, -5.899], [-0.02, 0.062, -5.868], [-5.895, 6.927, -5.864], [-0.028, 5.613, -5.912], [1.946, 6.951, -5.922], [-3.93, 4.171, -3.931], [-1.965, 8.293, -3.931], [-3.93, 9.732, -3.931], [-5.896, 8.293, -3.931], [0.0, 4.171, -3.931], [-1.965, 2.732, -3.931], [-3.93, 5.61, -1.965], [-1.965, 6.951, -1.965], [0.0, 0.049, -1.965], [-5.896, 6.951, -1.965], [0.0, 5.61, -1.965], [1.965, 6.951, -1.965], [-3.93, 4.171, 0.0], [-1.965, 8.293, 0.0], [-3.93, 9.732, 0.0], [-5.896, 8.293, 0.0], [0.0, 4.171, 0.0], [-1.965, 2.732, 0.0], [-3.93, 5.61, 1.965], [-1.965, 6.951, 1.965], [0.0, 0.049, 1.965], [-5.896, 6.951, 1.965], [0.0, 5.61, 1.965], [1.965, 6.951, 1.965], [-3.93, 4.171, 3.931], [-1.965, 8.293, 3.931], [-3.93, 9.732, 3.931], [-5.896, 8.293, 3.931], [0.0, 4.171, 3.931], [-1.965, 2.732, 3.931], [-3.956, 5.612, 5.9], [-1.968, 6.905, 5.833], [0.001, 0.05, 5.894], [-5.898, 6.967, 5.922], [0.021, 5.594, 5.905], [1.971, 6.958, 5.899], [0.054, 4.149, 7.873], [-3.96, 4.203, 7.878], [-3.933, 9.741, 7.858], [-1.979, 2.808, 7.812], [-1.961, 8.313, 7.693], [-5.849, 8.228, 7.972], [-0.021, 0.27, 9.644], [0.094, 5.733, 9.705], [-4.343, 5.025, 10.202], [-5.876, 6.963, 10.017], [1.938, 7.223, 9.929], [-1.73, 7.227, 9.755], [-2.168, 5.645, 11.279], [-1.498, 8.554, 11.577], [2.188, 5.444, 11.449], [-0.072, 4.236, 11.888], [-3.736, 9.54, 11.836], [-5.916, 8.234, 11.982], [-2.021, 2.752, 11.958], [-3.886, 6.923, 12.494], [-0.163, 1.39, 12.869], [-6.013, 5.389, 12.988], [-0.005, 7.32, 13.199], [-3.664, 4.367, 13.001], [-1.282, 5.274, 13.849], [-4.724, 10.132, 14.041], [-2.384, 8.313, 14.155], [0.738, 4.12, 14.568], [-6.458, 7.302, 14.878], [-3.852, 6.008, 14.868], [-1.286, 2.512, 14.901], [-3.848, 3.092, 15.334], [-5.985, 4.86, 15.465], [-4.384, 8.195, 15.28], [-1.308, 6.818, 15.646], [3.171, 6.136, 15.854], [2.27, 4.037, 16.633], [-0.236, 5.012, 16.704], [-2.884, 8.502, 16.958], [-7.305, 5.425, 17.679], [-2.296, 3.395, 17.391], [-4.723, 4.446, 17.635], [1.985, 6.382, 17.835], [-2.648, 5.947, 17.238], [0.139, 2.446, 17.263], [-5.116, 6.973, 17.242], [-0.447, 7.431, 17.826], [-1.093, 2.564, 19.679], [-1.367, 5.1, 19.25], [-4.007, 6.201, 19.508], [-6.451, 7.197, 19.531], [0.702, 6.554, 20.182], [-1.779, 7.566, 20.045], [-4.219, 8.746, 19.161], [1.11, 4.196, 19.071], [-3.574, 3.58, 19.83], [-6.065, 4.563, 20.008], [3.23, 5.56, 20.108], [-0.224, 4.379, 21.484], [-0.678, 6.796, 22.471], [-3.29, 7.837, 21.996], [-5.641, 8.91, 21.43], [-2.44, 2.753, 22.154], [-0.933, 9.393, 22.33], [-3.489, 10.342, 22.53], [1.838, 5.704, 22.374], [-2.705, 5.32, 21.599], [-5.362, 6.328, 21.797], [0.094, 1.816, 21.878]]}}, {"contact_face": "(110)", "contact_strains_percent": [-2.4, -2.5], "area_angstrom2": 87.4, "formula": "As29Ga60P34Rh90", "electron_barrier_eV": 1.07, "hole_barrier_eV": 0.73, "interface_energy_J_per_m2": -0.67, "k_mesh": [4, 2, 1], "largest_force_eV_per_angstrom": 0.094, "relaxation_settled": true, "thickest_mixed_layer_angstrom": 5.3, "contact_atoms": 90, "contact_atoms_over_3.6_angstrom_from_the_semiconductors": 31, "structure_from_the_learned_potential": {"lattice_angstrom": [[7.861, 0.0, 0.0], [0.0, 11.122, 0.0], [0.898, 2.205, 42.67]], "species": ["Rh", "Rh", "Rh", "Rh", "Rh", "Rh", "Rh", "Rh", "Rh", "Ga", "Rh", "Rh", "Rh", "Rh", "Rh", "Rh", "Rh", "Rh", "P", "P", "P", "Ga", "Ga", "Rh", "Rh", "Rh", "P", "Rh", "Rh", "Ga", "Rh", "Rh", "Rh", "P", "Ga", "Rh", "As", "Rh", "Ga", "Ga", "Ga", "As", "As", "As", "Ga", "P", "P", "P", "Ga", "P", "Ga", "Ga", "Ga", "Ga", "Ga", "Ga", "As", "As", "As", "As", "Ga", "P", "Ga", "P", "Ga", "P", "Ga", "P", "As", "Ga", "As", "Ga", "As", "Ga", "As", "Ga", "Ga", "P", "Ga", "P", "Ga", "P", "Ga", "P", "As", "Ga", "As", "Ga", "As", "Ga", "As", "Ga", "Ga", "P", "Ga", "P", "Ga", "P", "Ga", "P", "As", "Ga", "As", "Ga", "As", "Ga", "As", "Ga", "Ga", "P", "Ga", "P", "Ga", "P", "Ga", "P", "As", "As", "As", "As", "Ga", "Ga", "Ga", "Ga", "Ga", "Ga", "P", "Ga", "Ga", "P", "P", "P", "As", "Ga", "As", "As", "Rh", "Ga", "As", "Ga", "Ga", "Rh", "Rh", "Ga", "Rh", "Rh", "Rh", "Rh", "Rh", "Rh", "P", "P", "P", "Rh", "Ga", "Ga", "As", "P", "Rh", "Rh", "Rh", "Rh", "Rh", "Rh", "Rh", "Ga", "Rh", "P", "Rh", "Rh", "Rh", "Rh", "Rh", "Rh", "Rh", "Rh", "Rh", "Rh", "Rh", "Rh", "Rh", "Rh", "Rh", "Rh", "Rh", "Rh", "Rh", "Rh", "Rh", "Rh", "Rh", "Rh", "Rh", "Rh", "Rh", "Rh", "Rh", "Rh", "Rh", "Rh", "Rh", "Rh", "Rh", "Rh", "Rh", "Rh", "Rh", "Rh", "Rh", "Rh", "Rh", "Rh", "Rh"], "cartesian_positions_angstrom": [[6.569, 5.487, -17.892], [4.038, 1.763, -17.807], [1.389, 9.151, -17.825], [3.203, 4.224, -17.75], [5.753, 7.967, -17.75], [0.534, 0.589, -17.754], [2.293, 6.702, -17.724], [7.493, 2.99, -17.727], [4.936, 10.404, -17.701], [2.687, 11.049, -16.591], [0.964, 4.806, -16.37], [6.185, 1.094, -16.351], [3.48, 8.65, -16.227], [7.793, 7.236, -16.204], [7.413, 9.889, -16.129], [4.495, 6.03, -16.067], [2.035, 2.316, -15.994], [5.001, 3.346, -15.771], [6.588, 4.942, -15.741], [2.98, 4.394, -15.334], [1.41, 8.747, -15.344], [5.727, 8.489, -15.187], [0.333, 0.82, -14.961], [4.043, 0.556, -14.64], [2.172, 6.63, -14.606], [7.497, 3.419, -14.313], [5.845, 1.805, -14.144], [6.345, 6.312, -13.959], [1.865, 10.328, -13.618], [2.268, 1.747, -13.515], [6.278, 10.602, -13.489], [4.046, 8.39, -13.374], [0.215, 8.217, -13.233], [0.603, 5.918, -13.132], [4.105, 5.85, -13.155], [2.145, 4.2, -13.132], [4.067, 10.568, -12.419], [6.332, 2.302, -11.98], [5.935, 7.995, -11.923], [2.224, 7.908, -11.888], [6.581, 4.704, -11.996], [0.154, 10.237, -11.931], [0.878, 2.667, -11.609], [4.133, 3.797, -11.612], [3.96, 11.336, -9.97], [5.982, 1.415, -9.836], [1.988, 6.815, -9.817], [1.924, 1.466, -9.799], [7.794, 5.573, -9.937], [5.876, 7.008, -9.759], [3.996, 5.503, -9.783], [0.03, 11.173, -9.625], [2.009, 8.23, -7.89], [5.933, 2.714, -7.852], [1.964, 2.778, -7.821], [5.843, 8.343, -7.836], [3.89, 9.784, -7.999], [7.858, 4.194, -7.908], [3.97, 4.142, -7.795], [0.028, 9.641, -7.801], [7.875, 0.041, -5.884], [5.888, 6.966, -5.895], [7.857, 5.607, -5.917], [5.902, 1.365, -5.896], [3.922, 0.03, -5.933], [1.977, 6.941, -5.895], [3.942, 5.611, -5.873], [1.966, 1.389, -5.892], [7.861, 9.732, -3.931], [5.896, 8.293, -3.931], [7.861, 4.171, -3.931], [5.896, 2.732, -3.931], [3.93, 9.732, -3.931], [1.965, 8.293, -3.931], [3.93, 4.171, -3.931], [1.965, 2.732, -3.931], [7.861, 0.049, -1.965], [5.896, 6.951, -1.965], [7.861, 5.61, -1.965], [5.896, 1.39, -1.965], [3.93, 0.049, -1.965], [1.965, 6.951, -1.965], [3.93, 5.61, -1.965], [1.965, 1.39, -1.965], [7.861, 9.732, 0.0], [5.896, 8.293, 0.0], [7.861, 4.171, 0.0], [5.896, 2.732, 0.0], [3.93, 9.732, 0.0], [1.965, 8.293, 0.0], [3.93, 4.171, 0.0], [1.965, 2.732, 0.0], [7.861, 0.049, 1.965], [5.896, 6.951, 1.965], [7.861, 5.61, 1.965], [5.896, 1.39, 1.965], [3.93, 0.049, 1.965], [1.965, 6.951, 1.965], [3.93, 5.61, 1.965], [1.965, 1.39, 1.965], [7.861, 9.732, 3.931], [5.896, 8.293, 3.931], [7.861, 4.171, 3.931], [5.896, 2.732, 3.931], [3.93, 9.732, 3.931], [1.965, 8.293, 3.931], [3.93, 4.171, 3.931], [1.965, 2.732, 3.931], [7.862, 0.037, 5.892], [5.888, 6.97, 5.926], [7.864, 5.632, 5.875], [5.884, 1.364, 5.873], [3.923, 0.01, 5.925], [1.967, 6.968, 5.916], [3.921, 5.623, 5.872], [1.97, 1.364, 5.898], [0.022, 4.11, 7.772], [3.898, 4.182, 7.814], [0.022, 9.697, 7.858], [3.901, 9.722, 7.96], [5.871, 2.779, 7.765], [5.885, 8.323, 7.909], [1.984, 2.682, 7.874], [1.962, 8.26, 7.929], [0.017, 5.578, 9.642], [0.076, 11.216, 9.722], [5.933, 1.353, 9.63], [3.916, 5.613, 9.773], [3.879, 11.29, 9.836], [5.918, 6.882, 9.825], [1.926, 6.956, 9.936], [1.945, 1.545, 9.964], [4.057, 3.975, 11.556], [5.962, 2.198, 11.778], [0.435, 4.589, 11.889], [-0.028, 10.161, 11.99], [2.005, 2.824, 11.976], [6.148, 7.333, 12.142], [4.098, 10.693, 12.268], [1.258, 7.416, 12.304], [1.123, 0.854, 13.101], [2.481, 5.254, 13.292], [2.147, 9.547, 13.306], [5.368, 4.681, 13.476], [6.201, 0.345, 13.494], [4.731, 8.743, 13.523], [7.489, 2.936, 13.54], [7.493, 5.902, 13.69], [7.397, 8.718, 13.82], [3.516, 1.296, 13.902], [3.083, 7.323, 13.99], [2.127, 3.19, 14.319], [5.488, 2.317, 14.654], [4.892, 6.386, 15.168], [7.835, 1.106, 15.478], [4.456, 10.795, 15.512], [1.118, 9.382, 15.563], [5.754, 8.443, 15.565], [3.875, 3.619, 15.646], [6.568, 4.137, 15.792], [3.296, 8.438, 16.032], [2.225, 11.338, 16.414], [7.622, 7.56, 16.438], [1.366, 2.893, 16.429], [6.72, 10.243, 16.459], [0.697, 5.307, 16.658], [5.715, 1.679, 16.762], [3.97, 6.33, 17.209], [6.142, 5.762, 17.942], [2.789, 4.586, 17.995], [5.32, 8.298, 17.945], [1.929, 7.094, 18.026], [4.458, 10.789, 18.059], [3.487, 2.13, 18.04], [0.119, 0.943, 18.082], [1.013, 9.517, 18.07], [7.129, 3.383, 18.195], [5.763, 1.498, 19.463], [2.282, 0.252, 19.36], [6.668, 10.157, 19.374], [4.914, 3.947, 19.447], [1.418, 2.744, 19.478], [4.061, 6.462, 19.528], [0.578, 5.23, 19.435], [3.196, 8.948, 19.444], [7.499, 7.667, 19.333], [3.586, 2.106, 20.758], [0.1, 0.873, 20.81], [4.495, 10.772, 20.817], [2.736, 4.594, 20.819], [7.09, 3.356, 20.823], [1.861, 7.07, 20.808], [6.245, 5.82, 20.761], [0.971, 9.516, 20.774], [5.367, 8.311, 20.81], [1.425, 2.735, 22.188], [5.793, 1.493, 22.206], [2.275, 0.254, 22.139], [0.564, 5.21, 22.2], [4.899, 3.97, 22.181], [7.536, 7.67, 22.109], [4.052, 6.457, 22.205], [6.673, 10.156, 22.165], [3.165, 8.924, 22.186], [7.085, 3.358, 23.55], [3.612, 2.111, 23.497], [0.132, 0.889, 23.577], [6.234, 5.821, 23.498], [2.738, 4.608, 23.594], [5.328, 8.321, 23.553], [1.871, 7.064, 23.559], [4.488, 10.775, 23.578], [0.969, 9.518, 23.527]]}, "structure_relaxed_in_r2scan": {"lattice_angstrom": [[7.861, 0.0, 0.0], [0.0, 11.122, 0.0], [0.888, 2.202, 42.673]], "species": ["Rh", "Rh", "Rh", "Rh", "Rh", "Rh", "Rh", "Rh", "Rh", "Ga", "Rh", "Rh", "Rh", "Rh", "Rh", "Rh", "Rh", "Rh", "P", "P", "P", "Ga", "Ga", "Rh", "Rh", "Rh", "P", "Rh", "Rh", "Ga", "Rh", "Rh", "Rh", "P", "Ga", "Rh", "As", "Rh", "Ga", "Ga", "Ga", "As", "As", "As", "Ga", "P", "P", "P", "Ga", "P", "Ga", "Ga", "Ga", "Ga", "Ga", "Ga", "As", "As", "As", "As", "Ga", "P", "Ga", "P", "Ga", "P", "Ga", "P", "As", "Ga", "As", "Ga", "As", "Ga", "As", "Ga", "Ga", "P", "Ga", "P", "Ga", "P", "Ga", "P", "As", "Ga", "As", "Ga", "As", "Ga", "As", "Ga", "Ga", "P", "Ga", "P", "Ga", "P", "Ga", "P", "As", "Ga", "As", "Ga", "As", "Ga", "As", "Ga", "Ga", "P", "Ga", "P", "Ga", "P", "Ga", "P", "As", "As", "As", "As", "Ga", "Ga", "Ga", "Ga", "Ga", "Ga", "P", "Ga", "Ga", "P", "P", "P", "As", "Ga", "As", "As", "Rh", "Ga", "As", "Ga", "Ga", "Rh", "Rh", "Ga", "Rh", "Rh", "Rh", "Rh", "Rh", "Rh", "P", "P", "P", "Rh", "Ga", "Ga", "As", "P", "Rh", "Rh", "Rh", "Rh", "Rh", "Rh", "Rh", "Ga", "Rh", "P", "Rh", "Rh", "Rh", "Rh", "Rh", "Rh", "Rh", "Rh", "Rh", "Rh", "Rh", "Rh", "Rh", "Rh", "Rh", "Rh", "Rh", "Rh", "Rh", "Rh", "Rh", "Rh", "Rh", "Rh", "Rh", "Rh", "Rh", "Rh", "Rh", "Rh", "Rh", "Rh", "Rh", "Rh", "Rh", "Rh", "Rh", "Rh", "Rh", "Rh", "Rh", "Rh", "Rh", "Rh", "Rh"], "cartesian_positions_angstrom": [[6.574, 5.472, -17.857], [4.068, 1.783, -17.792], [1.4, 9.161, -17.812], [3.21, 4.232, -17.72], [5.726, 7.953, -17.732], [0.53, 0.592, -17.739], [2.317, 6.714, -17.708], [7.51, 2.99, -17.731], [4.944, 10.403, -17.716], [2.743, 11.063, -16.63], [0.952, 4.803, -16.361], [6.169, 1.09, -16.331], [3.476, 8.672, -16.203], [7.802, 7.24, -16.225], [7.355, 9.857, -16.197], [4.49, 6.029, -16.027], [2.031, 2.307, -16.024], [5.001, 3.356, -15.704], [6.592, 4.94, -15.724], [2.97, 4.37, -15.344], [1.387, 8.784, -15.347], [5.725, 8.44, -15.186], [0.36, 0.749, -15.042], [4.024, 0.594, -14.598], [2.168, 6.633, -14.626], [7.495, 3.4, -14.299], [5.872, 1.779, -14.139], [6.369, 6.315, -13.947], [1.904, 10.322, -13.611], [2.208, 1.769, -13.544], [6.26, 10.572, -13.532], [4.039, 8.357, -13.367], [0.222, 8.238, -13.23], [0.609, 5.949, -13.129], [4.126, 5.839, -13.172], [2.155, 4.24, -13.129], [4.099, 10.534, -12.393], [6.307, 2.265, -11.96], [5.931, 7.991, -11.923], [2.224, 7.911, -11.866], [6.587, 4.665, -12.013], [0.153, 10.288, -11.974], [0.891, 2.672, -11.628], [4.145, 3.807, -11.602], [3.959, 11.319, -9.975], [5.969, 1.396, -9.813], [1.985, 6.815, -9.803], [1.936, 1.457, -9.793], [7.765, 5.591, -9.96], [5.86, 7.036, -9.744], [3.995, 5.513, -9.782], [0.035, 11.185, -9.653], [2.01, 8.232, -7.878], [5.926, 2.709, -7.843], [1.961, 2.782, -7.827], [5.845, 8.366, -7.825], [3.884, 9.794, -7.982], [7.848, 4.198, -7.917], [3.967, 4.147, -7.79], [0.036, 9.653, -7.813], [7.875, 0.042, -5.891], [5.888, 6.971, -5.893], [7.854, 5.612, -5.924], [5.902, 1.365, -5.888], [3.915, 0.044, -5.933], [1.977, 6.94, -5.889], [3.943, 5.616, -5.873], [1.961, 1.399, -5.891], [7.861, 9.732, -3.931], [5.896, 8.293, -3.931], [7.861, 4.171, -3.931], [5.896, 2.732, -3.931], [3.93, 9.732, -3.931], [1.965, 8.293, -3.931], [3.93, 4.171, -3.931], [1.965, 2.732, -3.931], [7.861, 0.049, -1.965], [5.896, 6.951, -1.965], [7.861, 5.61, -1.965], [5.896, 1.39, -1.965], [3.93, 0.049, -1.965], [1.965, 6.951, -1.965], [3.93, 5.61, -1.965], [1.965, 1.39, -1.965], [7.861, 9.732, 0.0], [5.896, 8.293, 0.0], [7.861, 4.171, 0.0], [5.896, 2.732, 0.0], [3.93, 9.732, 0.0], [1.965, 8.293, 0.0], [3.93, 4.171, 0.0], [1.965, 2.732, 0.0], [7.861, 0.049, 1.965], [5.896, 6.951, 1.965], [7.861, 5.61, 1.965], [5.896, 1.39, 1.965], [3.93, 0.049, 1.965], [1.965, 6.951, 1.965], [3.93, 5.61, 1.965], [1.965, 1.39, 1.965], [7.861, 9.732, 3.931], [5.896, 8.293, 3.931], [7.861, 4.171, 3.931], [5.896, 2.732, 3.931], [3.93, 9.732, 3.931], [1.965, 8.293, 3.931], [3.93, 4.171, 3.931], [1.965, 2.732, 3.931], [7.866, 0.046, 5.892], [5.892, 6.977, 5.918], [7.866, 5.64, 5.875], [5.885, 1.371, 5.873], [3.924, 0.018, 5.923], [1.973, 6.97, 5.911], [3.929, 5.63, 5.868], [1.973, 1.373, 5.893], [0.028, 4.123, 7.771], [3.904, 4.191, 7.806], [0.027, 9.711, 7.853], [3.906, 9.741, 7.951], [5.881, 2.783, 7.773], [5.889, 8.335, 7.903], [1.989, 2.691, 7.872], [1.968, 8.27, 7.922], [0.022, 5.593, 9.646], [0.101, 11.225, 9.725], [5.951, 1.356, 9.642], [3.926, 5.633, 9.761], [3.89, 11.301, 9.847], [5.926, 6.908, 9.814], [1.926, 6.965, 9.93], [1.959, 1.558, 9.948], [4.065, 3.995, 11.538], [5.924, 2.2, 11.799], [0.415, 4.57, 11.865], [-0.026, 10.138, 11.968], [2.011, 2.845, 11.969], [6.129, 7.348, 12.142], [4.1, 10.649, 12.242], [1.272, 7.405, 12.306], [1.13, 0.835, 13.098], [2.467, 5.276, 13.28], [2.14, 9.524, 13.3], [5.29, 4.708, 13.507], [6.163, 0.323, 13.474], [4.713, 8.736, 13.551], [7.496, 2.92, 13.551], [7.465, 5.854, 13.654], [7.394, 8.706, 13.816], [3.551, 1.306, 13.868], [3.071, 7.318, 14.061], [2.091, 3.171, 14.313], [5.514, 2.306, 14.658], [4.919, 6.404, 15.212], [7.84, 1.066, 15.484], [4.446, 10.814, 15.525], [1.116, 9.361, 15.581], [5.783, 8.457, 15.555], [3.868, 3.656, 15.56], [6.574, 4.131, 15.794], [3.297, 8.453, 16.07], [2.216, 11.313, 16.431], [7.612, 7.586, 16.516], [1.369, 2.885, 16.449], [6.695, 10.224, 16.522], [0.702, 5.307, 16.682], [5.717, 1.686, 16.764], [3.963, 6.313, 17.233], [6.153, 5.76, 17.952], [2.794, 4.558, 17.979], [5.318, 8.298, 17.966], [1.925, 7.079, 18.051], [4.438, 10.798, 18.07], [3.484, 2.112, 18.017], [0.118, 0.946, 18.072], [1.023, 9.52, 18.083], [7.122, 3.388, 18.186], [5.768, 1.506, 19.465], [2.281, 0.266, 19.391], [6.657, 10.156, 19.381], [4.916, 3.956, 19.452], [1.425, 2.752, 19.478], [4.063, 6.454, 19.513], [0.57, 5.223, 19.464], [3.192, 8.942, 19.472], [7.509, 7.659, 19.36], [3.59, 2.11, 20.755], [0.09, 0.871, 20.803], [4.502, 10.785, 20.815], [2.74, 4.593, 20.837], [7.091, 3.354, 20.815], [1.871, 7.064, 20.81], [6.242, 5.823, 20.783], [0.969, 9.516, 20.765], [5.363, 8.306, 20.816], [1.421, 2.738, 22.194], [5.794, 1.491, 22.22], [2.268, 0.259, 22.151], [0.562, 5.205, 22.226], [4.899, 3.967, 22.194], [7.549, 7.671, 22.133], [4.048, 6.452, 22.224], [6.678, 10.159, 22.181], [3.171, 8.918, 22.195], [7.079, 3.356, 23.554], [3.602, 2.103, 23.492], [0.135, 0.889, 23.58], [6.234, 5.82, 23.5], [2.747, 4.61, 23.599], [5.34, 8.316, 23.537], [1.863, 7.073, 23.566], [4.479, 10.778, 23.575], [0.968, 9.518, 23.531]]}}, {"contact_face": "(111)", "contact_strains_percent": [0.9, -5.5], "area_angstrom2": 65.6, "formula": "As21Ga46P25Rh65", "electron_barrier_eV": 1.05, "hole_barrier_eV": 0.76, "interface_energy_J_per_m2": -0.97, "rough_electron_barriers_at_the_semiconductors_upper_and_lower_faces_from_the_field_in_its_middle_eV": [1.16, 0.94], "k_mesh": [4, 4, 1], "largest_force_eV_per_angstrom": 0.06, "relaxation_settled": true, "thickest_mixed_layer_angstrom": 5.8, "contact_atoms": 65, "contact_atoms_over_3.6_angstrom_from_the_semiconductors": 13, "structure_from_the_learned_potential": {"lattice_angstrom": [[3.93, 5.561, 0.0], [-7.861, 5.561, 0.0], [-0.101, 4.466, 42.023]], "species": ["P", "Rh", "Rh", "Rh", "Rh", "Rh", "Rh", "Rh", "Rh", "Rh", "Rh", "Rh", "P", "P", "Rh", "Ga", "Rh", "Rh", "Ga", "P", "Rh", "Ga", "Rh", "Rh", "Rh", "Rh", "Rh", "Rh", "Rh", "Ga", "As", "As", "As", "Ga", "Ga", "Ga", "P", "Ga", "P", "Ga", "P", "Ga", "Ga", "Ga", "Ga", "As", "As", "As", "Ga", "P", "Ga", "P", "Ga", "P", "As", "Ga", "As", "Ga", "As", "Ga", "Ga", "P", "Ga", "P", "Ga", "P", "As", "Ga", "As", "Ga", "As", "Ga", "Ga", "P", "Ga", "P", "Ga", "P", "As", "Ga", "As", "Ga", "As", "Ga", "Ga", "P", "Ga", "P", "Ga", "P", "As", "As", "As", "Ga", "Ga", "Ga", "Ga", "Ga", "Ga", "P", "P", "P", "Rh", "Ga", "Rh", "As", "As", "Rh", "Rh", "Ga", "As", "Rh", "Rh", "Ga", "P", "Rh", "Rh", "Rh", "Rh", "Rh", "Rh", "Ga", "Ga", "P", "Rh", "P", "Rh", "Rh", "Rh", "Rh", "Ga", "Rh", "Rh", "Rh", "Rh", "Rh", "Rh", "Rh", "Rh", "Rh", "Rh", "Rh", "Rh", "Rh", "Rh", "Rh", "Rh", "Rh", "Rh", "Rh", "Rh", "Rh", "Rh", "Rh", "Rh", "Rh", "Rh"], "cartesian_positions_angstrom": [[-3.564, 3.632, -18.604], [-3.976, 10.415, -18.104], [-4.706, 7.872, -18.037], [-2.135, 8.479, -18.067], [0.618, 1.776, -17.975], [1.361, 4.292, -17.955], [-0.402, 6.324, -17.903], [-1.302, 3.596, -17.944], [-3.032, 5.805, -17.902], [-5.546, 5.333, -17.043], [2.22, 6.602, -16.91], [-3.648, 2.889, -16.574], [-1.267, 5.043, -16.154], [2.069, 4.647, -15.747], [0.191, 3.291, -15.677], [-4.541, 7.148, -15.671], [-3.639, 9.407, -15.612], [-1.856, 7.239, -15.59], [-7.313, 6.364, -15.481], [-1.356, 9.457, -15.27], [-3.309, 5.061, -15.038], [-1.993, 2.199, -14.751], [0.429, 5.761, -14.468], [2.244, 3.822, -13.537], [-5.933, 5.145, -13.409], [-0.199, 8.484, -13.391], [-3.885, 7.186, -13.315], [0.063, 1.862, -13.202], [-1.637, 4.098, -13.189], [-1.555, 6.504, -13.169], [-4.136, 10.766, -12.286], [0.422, 4.432, -12.174], [-3.731, 5.005, -12.168], [-2.159, 2.061, -11.966], [-2.366, 8.598, -11.958], [-5.75, 7.503, -11.856], [-1.932, 7.107, -9.894], [0.01, 5.651, -9.896], [1.955, 6.94, -9.727], [-3.97, 11.129, -9.81], [-5.899, 6.854, -9.655], [-3.84, 5.68, -9.75], [-1.926, 8.274, -7.849], [-5.913, 8.305, -7.804], [-1.967, 2.745, -7.801], [-0.02, 4.174, -7.926], [-3.922, 9.673, -7.874], [-3.905, 4.168, -7.858], [-3.924, 5.617, -5.891], [-1.954, 6.947, -5.889], [0.003, 0.025, -5.91], [-5.906, 6.94, -5.875], [-0.002, 5.593, -5.915], [1.97, 6.928, -5.884], [-3.93, 4.171, -3.931], [-1.965, 8.293, -3.931], [-3.93, 9.732, -3.931], [-5.896, 8.293, -3.931], [0.0, 4.171, -3.931], [-1.965, 2.732, -3.931], [-3.93, 5.61, -1.965], [-1.965, 6.951, -1.965], [0.0, 0.049, -1.965], [-5.896, 6.951, -1.965], [0.0, 5.61, -1.965], [1.965, 6.951, -1.965], [-3.93, 4.171, 0.0], [-1.965, 8.293, 0.0], [-3.93, 9.732, 0.0], [-5.896, 8.293, 0.0], [0.0, 4.171, 0.0], [-1.965, 2.732, 0.0], [-3.93, 5.61, 1.965], [-1.965, 6.951, 1.965], [0.0, 0.049, 1.965], [-5.896, 6.951, 1.965], [0.0, 5.61, 1.965], [1.965, 6.951, 1.965], [-3.93, 4.171, 3.931], [-1.965, 8.293, 3.931], [-3.93, 9.732, 3.931], [-5.896, 8.293, 3.931], [0.0, 4.171, 3.931], [-1.965, 2.732, 3.931], [-3.916, 5.623, 5.859], [-1.967, 6.973, 5.918], [-0.006, 0.053, 5.896], [-5.897, 6.946, 5.873], [-0.026, 5.591, 5.918], [1.952, 6.937, 5.922], [-3.897, 4.117, 7.771], [-3.934, 9.742, 7.871], [-0.04, 4.164, 7.912], [-5.897, 8.361, 7.778], [-1.975, 8.327, 7.902], [-1.942, 2.639, 7.959], [-3.83, 5.744, 9.5], [-3.961, 11.171, 9.841], [-0.068, 5.677, 9.834], [-5.997, 7.0, 9.689], [-1.984, 7.072, 9.916], [1.951, 6.908, 10.024], [-4.996, 6.164, 11.642], [-3.443, 4.225, 11.496], [0.724, 2.377, 11.468], [-3.032, 9.904, 11.92], [-0.509, 4.401, 11.972], [-1.956, 2.411, 12.049], [-2.502, 7.489, 12.204], [-5.199, 8.506, 12.76], [-0.191, 7.528, 12.931], [-1.183, 9.763, 13.491], [-2.313, 4.733, 13.697], [0.194, 1.276, 13.659], [-4.104, 6.324, 13.806], [0.539, 3.773, 14.02], [-3.843, 10.012, 14.278], [1.902, 6.184, 14.712], [-2.511, 7.336, 15.06], [-5.382, 7.786, 15.209], [0.136, 8.165, 15.196], [-0.592, 5.679, 15.22], [-1.324, 2.949, 15.375], [-2.046, 9.488, 15.627], [-4.248, 5.31, 15.949], [2.385, 4.508, 16.098], [0.543, 3.604, 17.001], [-3.497, 10.109, 17.22], [0.506, 6.314, 17.319], [3.006, 6.816, 17.293], [-6.243, 6.827, 17.347], [-2.008, 5.688, 17.4], [-1.255, 8.401, 17.456], [-2.636, 3.282, 17.505], [-3.818, 7.504, 17.444], [-4.166, 3.751, 19.696], [-0.906, 6.749, 19.524], [-1.641, 4.272, 19.64], [-5.946, 5.72, 19.575], [-2.752, 8.808, 19.535], [-3.446, 6.22, 19.63], [0.155, 2.26, 19.488], [3.316, 5.332, 19.535], [-5.24, 8.325, 19.495], [1.59, 7.291, 19.608], [0.854, 4.764, 19.497], [-1.637, 9.817, 21.856], [-2.325, 7.257, 21.712], [-3.048, 4.754, 21.938], [0.522, 0.747, 21.788], [-4.188, 9.411, 21.692], [-4.839, 6.783, 21.794], [-1.277, 2.753, 21.786], [1.927, 5.778, 21.84], [1.224, 3.275, 21.75], [0.144, 7.775, 21.813], [-0.565, 5.278, 21.835]]}, "structure_relaxed_in_r2scan": {"lattice_angstrom": [[3.93, 5.561, 0.0], [-7.861, 5.561, 0.0], [-0.083, 4.346, 42.067]], "species": ["P", "Rh", "Rh", "Rh", "Rh", "Rh", "Rh", "Rh", "Rh", "Rh", "Rh", "Rh", "P", "P", "Rh", "Ga", "Rh", "Rh", "Ga", "P", "Rh", "Ga", "Rh", "Rh", "Rh", "Rh", "Rh", "Rh", "Rh", "Ga", "As", "As", "As", "Ga", "Ga", "Ga", "P", "Ga", "P", "Ga", "P", "Ga", "Ga", "Ga", "Ga", "As", "As", "As", "Ga", "P", "Ga", "P", "Ga", "P", "As", "Ga", "As", "Ga", "As", "Ga", "Ga", "P", "Ga", "P", "Ga", "P", "As", "Ga", "As", "Ga", "As", "Ga", "Ga", "P", "Ga", "P", "Ga", "P", "As", "Ga", "As", "Ga", "As", "Ga", "Ga", "P", "Ga", "P", "Ga", "P", "As", "As", "As", "Ga", "Ga", "Ga", "Ga", "Ga", "Ga", "P", "P", "P", "Rh", "Ga", "Rh", "As", "As", "Rh", "Rh", "Ga", "As", "Rh", "Rh", "Ga", "P", "Rh", "Rh", "Rh", "Rh", "Rh", "Rh", "Ga", "Ga", "P", "Rh", "P", "Rh", "Rh", "Rh", "Rh", "Ga", "Rh", "Rh", "Rh", "Rh", "Rh", "Rh", "Rh", "Rh", "Rh", "Rh", "Rh", "Rh", "Rh", "Rh", "Rh", "Rh", "Rh", "Rh", "Rh", "Rh", "Rh", "Rh", "Rh", "Rh", "Rh", "Rh"], "cartesian_positions_angstrom": [[-3.586, 3.766, -18.725], [-3.994, 10.576, -18.108], [-4.734, 8.032, -18.045], [-2.19, 8.578, -18.123], [0.628, 1.909, -18.005], [1.32, 4.451, -17.905], [-0.36, 6.497, -17.998], [-1.292, 3.68, -18.026], [-3.044, 5.943, -17.95], [-5.525, 5.418, -17.018], [2.185, 6.782, -16.893], [-3.704, 3.069, -16.69], [-1.361, 5.201, -16.383], [2.031, 4.815, -15.72], [0.093, 3.63, -15.555], [-4.461, 7.218, -15.695], [-3.701, 9.536, -15.639], [-1.898, 7.35, -15.715], [-7.288, 6.565, -15.584], [-1.387, 9.539, -15.296], [-3.224, 5.078, -15.022], [-2.061, 2.5, -14.856], [0.989, 5.959, -13.9], [2.232, 3.606, -13.581], [-5.925, 5.206, -13.461], [-0.278, 8.54, -13.478], [-3.782, 7.154, -13.288], [-0.056, 1.685, -13.293], [-1.619, 4.023, -13.028], [-1.402, 6.376, -13.52], [-4.097, 10.551, -12.348], [0.475, 4.378, -12.076], [-3.704, 5.0, -12.142], [-2.237, 1.92, -11.981], [-2.197, 8.384, -11.884], [-5.815, 7.38, -11.934], [-1.923, 7.026, -9.822], [0.026, 5.574, -9.822], [1.946, 6.898, -9.716], [-3.991, 11.059, -9.872], [-5.935, 6.815, -9.69], [-3.873, 5.643, -9.756], [-1.94, 8.261, -7.826], [-5.921, 8.26, -7.826], [-1.982, 2.716, -7.809], [-0.022, 4.13, -7.872], [-3.941, 9.65, -7.886], [-3.917, 4.152, -7.848], [-3.93, 5.606, -5.894], [-1.959, 6.94, -5.874], [-0.006, 0.01, -5.924], [-5.909, 6.928, -5.88], [-0.003, 5.592, -5.905], [1.967, 6.923, -5.879], [-3.93, 4.171, -3.931], [-1.965, 8.293, -3.931], [-3.93, 9.732, -3.931], [-5.896, 8.293, -3.931], [0.0, 4.171, -3.931], [-1.965, 2.732, -3.931], [-3.93, 5.61, -1.965], [-1.965, 6.951, -1.965], [0.0, 0.049, -1.965], [-5.896, 6.951, -1.965], [0.0, 5.61, -1.965], [1.965, 6.951, -1.965], [-3.93, 4.171, 0.0], [-1.965, 8.293, 0.0], [-3.93, 9.732, 0.0], [-5.896, 8.293, 0.0], [0.0, 4.171, 0.0], [-1.965, 2.732, 0.0], [-3.93, 5.61, 1.965], [-1.965, 6.951, 1.965], [0.0, 0.049, 1.965], [-5.896, 6.951, 1.965], [0.0, 5.61, 1.965], [1.965, 6.951, 1.965], [-3.93, 4.171, 3.931], [-1.965, 8.293, 3.931], [-3.93, 9.732, 3.931], [-5.896, 8.293, 3.931], [0.0, 4.171, 3.931], [-1.965, 2.732, 3.931], [-3.916, 5.62, 5.867], [-1.965, 6.971, 5.917], [-0.017, 0.047, 5.896], [-5.906, 6.939, 5.873], [-0.025, 5.598, 5.915], [1.952, 6.939, 5.908], [-3.899, 4.119, 7.782], [-3.954, 9.706, 7.842], [-0.047, 4.174, 7.902], [-5.93, 8.332, 7.784], [-1.976, 8.321, 7.9], [-1.94, 2.632, 7.943], [-3.879, 5.83, 9.451], [-3.966, 11.111, 9.829], [-0.078, 5.683, 9.836], [-6.066, 6.997, 9.706], [-1.98, 7.082, 9.924], [1.948, 6.884, 9.976], [-4.954, 6.232, 11.629], [-3.466, 4.273, 11.455], [0.697, 2.322, 11.555], [-3.046, 9.873, 11.931], [-0.478, 4.413, 11.971], [-1.982, 2.491, 11.934], [-2.462, 7.459, 12.21], [-5.187, 8.586, 12.719], [-0.152, 7.529, 12.932], [-1.161, 9.822, 13.476], [-2.286, 4.753, 13.665], [0.382, 1.255, 13.833], [-4.148, 6.325, 13.84], [0.578, 3.793, 14.021], [-3.84, 9.978, 14.354], [1.937, 6.23, 14.62], [-2.519, 7.232, 15.112], [-5.392, 7.744, 15.145], [0.12, 8.16, 15.212], [-0.56, 5.663, 15.257], [-1.337, 2.976, 15.326], [-1.996, 9.398, 15.569], [-4.32, 5.348, 16.053], [2.459, 4.752, 16.209], [0.564, 3.722, 16.911], [-3.327, 10.204, 17.217], [0.554, 6.354, 17.355], [3.057, 6.88, 17.225], [-6.209, 6.968, 17.385], [-2.001, 5.726, 17.402], [-1.214, 8.392, 17.449], [-2.598, 3.309, 17.479], [-3.792, 7.6, 17.433], [-4.151, 3.787, 19.673], [-0.89, 6.784, 19.517], [-1.611, 4.298, 19.636], [-5.934, 5.744, 19.564], [-2.741, 8.826, 19.506], [-3.435, 6.249, 19.605], [0.173, 2.293, 19.472], [3.326, 5.367, 19.495], [-5.22, 8.336, 19.523], [1.606, 7.336, 19.62], [0.883, 4.784, 19.554], [-1.624, 9.851, 21.839], [-2.317, 7.294, 21.677], [-3.036, 4.769, 21.868], [0.522, 0.784, 21.763], [-4.18, 9.447, 21.67], [-4.838, 6.808, 21.791], [-1.271, 2.788, 21.83], [1.944, 5.815, 21.843], [1.218, 3.322, 21.749], [0.156, 7.813, 21.812], [-0.561, 5.305, 21.844]]}}], "notes_on_the_results": {"notes": ["in all of its cells the two crystals have mixed, so the interface isn't abrupt: the barrier there is that of the mixed layer found, and not of the contact's own crystal and face, and the interface energy includes the heat of that reaction, as far as this thin cell and short search let it go", "the search could add or remove atoms at the chemical potentials given, as if from a reservoir, and the interface energy includes what that gained; had the two crystals been their only source, with pure elements left over or the alloy's proportions shifted, the same cells would give −0.84 J/m², or less if those elements reacted in turn"]}, "run_times": ["structure search with the learned potential PET-MAD, 8 runs (100 to 213 atoms): 585 to 1,406 s each on 16 vCPUs (AMD EPYC).", "r²SCAN relaxation in our DFT code, 3 runs (150 to 157 atoms): 219 to 600 s each on 16 vCPUs (AMD EPYC).", "r²SCAN single point in our DFT code (150 atoms): 2,824 s on 16 vCPUs (Intel Xeon).", "r²SCAN single point in our DFT code, 3 runs (157 to 213 atoms): 144 to 260 s each on 60 vCPUs (AMD EPYC, Intel Xeon).", "r²SCAN relaxation in our DFT code (213 atoms): 247 s on 60 vCPUs (Intel Xeon)."]}